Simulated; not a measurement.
{"formula": "MgGa2Te4", "space_group": "I-4", "property": "quasiparticle band gap", "method": {"name": "G₀W₀ from r²SCAN, without phonons or spin–orbit coupling, but for the values that name the coupling", "program": "dft", "known_error": "In our tests on 16 semiconductors with heavy atoms, none an oxide, G₀W₀ from r²SCAN missed the measured band gap by 0.2 eV on average without spin–orbit coupling, and by 0.13 with it."}, "notes": ["For the gap with spin–orbit coupling, each band edge is moved as the coupling moves it in r²SCAN.", "The DFT code gives the quasiparticle levels, and our own scripts extrapolate them in plane waves and k-points and interpolate them onto a denser mesh of k-points.", "Coordinates of k are in the reciprocal axes of the conventional cell."], "structure": {"cell": {"a": 6.17, "c": 11.737}, "sites": [["Mg", "2a", 0, 0, 0], ["Ga", "2b", 0, 0, 0.5], ["Ga", "2c", 0, 0.5, 0.25], ["Te", "8g", 0.2274, 0.2487, 0.6369]], "relaxed_in": "r²SCAN+rVV10", "starting_structure": "a calculated one, made by putting other elements into a structure from the Materials Project or the Crystallography Open Database and relaxing it with the learned potential PET-OMat"}, "values": {"band_gap_eV": 2.58, "gap_type": "indirect", "valence_top_at": "Γ", "conduction_bottom_at": "zone-boundary point k = (0, 0, 1)", "least_direct_gap_eV": 2.81, "least_direct_gap_at": "Γ", "numerical_error_eV": 0.07, "quasiparticle_weight_at_valence_top": 0.77, "quasiparticle_weight_at_conduction_bottom": 0.79, "gap_between_the_same_states_in_r²SCAN_eV": 1.78, "gap_between_the_same_states_with_bare_exchange_eV": 7.0, "band_gap_with_spin_orbit_eV": 2.32, "least_direct_gap_with_spin_orbit_eV": 2.52}, "ground_state": {"method": "r²SCAN+rVV10", "program": "dft", "energy_above_hull_meV_per_atom": 0, "band_gap_eV": 1.75, "band_gap_with_spin_orbit_eV": 1.49, "magnetic_order": "none"}, "notes_on_the_results": {"notes": ["G₀W₀ starts from r²SCAN without rVV10, whose gap on this structure is 1.78 eV.", "On 32 k-points, with the screening and the empty bands cut off at 100 eV, G₀W₀'s gap is an unconverged 2.44 eV. Extrapolating the mesh, from 16 and 32 points, changes that by +0.05 eV. Extrapolating the basis, by runs with harder PAW files and cutoffs of up to 260 eV on a coarser mesh, and by a remainder that is fitted to higher cutoffs in small cells, changes it by +0.08 eV. The numerical error is about ±0.07 eV, mostly from the basis."]}, "run_times": {"this_property": ["G₀W₀@r²SCAN quasiparticle energies with their ground state, 5 runs (7 atoms): from 11 s (4 k-points, 557 bands, 100 eV screening cutoff) to 51 s (32 k-points, 557 bands, 100 eV screening cutoff) on 4 vCPUs (AMD EPYC), summing to 2.7 min.", "G₀W₀@r²SCAN quasiparticle energies with their ground state (7 atoms, 4 k-points, 2,185 bands, 260 eV screening cutoff): 42 s on 16 vCPUs (AMD EPYC).", "r²SCAN+rVV10 single point with band energies (7 atoms, 4×4×4 k-mesh, bands at 6 k-points): 11 s on 4 vCPUs (Intel Xeon 6975P-C).", "r²SCAN single point, 2 runs (7 atoms): 11 s (200 k-points) and 12 s (4×4×4 k-mesh) on 4 vCPUs (Intel Xeon).", "r²SCAN single point with band energies, 4 runs (7 atoms, 4×4×4 k-mesh): from 8 s (bands at 4 k-points) to 20 s (bands at 62 k-points) on 4 vCPUs, summing to 48 s.", "r²SCAN+SOC single point with band energies (7 atoms, 4×4×4 k-mesh, with a search for the band edges over many further k-points): 13 s on 16 vCPUs (AMD EPYC).", "Together these used 31 vCPU-minutes."]}}